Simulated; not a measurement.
{"material": "amorphous SiO₂/largely crystalline HfO₂ with an oxide layer of 50% Al and 50% Na", "family": "dipole layers between amorphous silica and largely crystalline hafnia", "design": {"dopant": "Na", "codopant": "Al", "share": 50}, "added_cations_1e14_per_cm2": {"Al": 3.63, "Na": 3.63}, "method": "Learned potentials made this structure. NEP89 quenched the two films, and PET-MAD relaxed them, and then, with every mass set to 25 u, melted the middle of the stack at 5000 K, held it at 3200 K for 4.5 ps, cooled it to 1400 K in 9 ps and then to 100 K, and relaxed it. r²SCAN at 500 eV (PAW, Γ point, dipole correction) then relaxed it for up to 12 steps, towards 0.12 eV/Å. Atoms tagged 0 stayed where the potentials put them, and those tagged 2 moved as one body. The undoped stacks' and crystalline oxides' values were calculated beforehand in the DFT code, with the same PAW files. A threshold shift is the vacuum step of a blank, which is the same stack with a layer of HfO₂, less this stack's.", "check_against_measurements": "This method missed its check: for six elements, differences between mean shifts were 0.32 V off, where 0.25 was allowed and predicting no change gives 0.44. That supports a large change's direction, and not its size. The other quantities are unchecked. Measured with Al alone, in other stacks: +40 mV for each 10¹⁴/cm² (Suarez-Segovia et al., IEEE Electron Device Letters), and +0.12 V for 0.56 nm of its oxide (Zheng et al., IEEE Transactions on Electron Devices, 2022). No measured shift was compared for Na.", "limits": "There is no silicon channel, gate metal or fixed charge, and the layer was put at the interface by hand. The potentials have no explicit long-range electrostatics. PET-MAD's energies favour large dipoles more than r²SCAN's do, so it probably exaggerates differences between layers. The slab's free faces can set its gap. The melt's height is fixed by an assumed volume for each oxide, which the added thickness mostly repeats.", "note": "This is one small glass. Its step scatters from glass to glass by 0.6 to 1.2 V, depending on the layer, so only the mean of many is a prediction. A state's shares are as the DFT code divides it among the atoms, and another division would give other shares.", "zero_of_the_shifts": "The blank only adds HfO₂ to HfO₂, which should shift nothing, yet its vacuum step lies 0.26 ± 0.05 V from that of the stack with no layer, for an unknown cause. So the zero of these shifts is unsure by about that much, and those from the blank were mostly more negative than the measured ones.", "threshold_shift_of_all_cells_V": {"mean": -0.811, "standard_error": 0.077, "cells": 125, "mean_from_the_stack_with_no_layer": -0.545}, "r2SCAN": {"vacuum_step_hafnia_less_silica_eV": -0.076, "slab_gap_eV": 3.835, "highest_filled_state_shares": {"O": 0.94, "Si": 0.05, "Hf": 0.0, "Na": 0.01, "Al": 0.0}, "lowest_empty_state_shares": {"O": 0.67, "Si": 0.21, "Hf": 0.09, "Na": 0.03, "Al": 0.01}, "threshold_shift_V": -1.319, "largest_force_left_eV_per_angstrom": 0.185, "dopants": {"Al": {"effective_coordination_number": 3.91, "oxygen_bond_angstrom": 1.764, "share_of_its_oxygens_on_Si": 0.17, "share_of_its_oxygens_on_Hf": 0.67}, "Na": {"effective_coordination_number": 3.89, "oxygen_bond_angstrom": 2.41, "share_of_its_oxygens_on_Si": 0.64, "share_of_its_oxygens_on_Hf": 0.29}}, "Si_O_Si_bridges": 45, "oxygens_on_one_Si": 6, "O_O_bonds": 0}, "structure_from_the_learned_potentials": {"cell_angstrom": [10.5, 10.5, 28.0], "elements": "O O Si O Si O O O O O Si Si O O O O O O O Si O O Si O O O O O Si O O O O Si O Si O Si O O Si O O O Si O O O Si O Si Si Si Si Si O O O O O O O O O Si Si Si Si O Si O Si O O O Hf O O O O O O O Hf Hf O O O O O Hf Hf O O O O O O Hf Hf O O Hf O Hf O O Hf Hf O Hf Hf O O Hf O Hf O O Hf O O O O O O Hf O Hf O O Hf O O O Hf O Hf Hf O O Hf Hf O O O O O O Na Al Al O Na Al Na Na O Al O", "tags": "1110110010000111110001001100101010111010100110110100000000110000011111112122121211122221112122111121111112211221122212222121222211221112112221121111111111111111", "positions_angstrom": [[1.038, 3.619, 11.969], [10.118, 4.667, 9.327], [1.236, 0.682, 9.184], [2.556, 7.418, 8.616], [0.687, 2.936, 13.41], [4.757, 2.081, 14.746], [2.048, 0.667, 7.789], [3.734, 3.728, 5.855], [1.28, 9.635, 9.713], [0.396, 8.59, 7.571], [4.088, 7.032, 8.266], [5.14, 9.681, 6.736], [4.251, 5.845, 7.178], [0.977, 1.382, 12.917], [2.591, 10.147, 12.047], [7.691, 4.455, 12.344], [0.074, 7.352, 9.632], [0.402, 5.962, 11.597], [7.866, 5.01, 7.466], [4.957, 4.532, 6.54], [5.914, 10.472, 7.938], [8.135, 0.005, 9.352], [1.022, 4.642, 8.429], [4.654, 8.32, 7.476], [6.079, 2.467, 12.259], [6.367, 8.771, 10.055], [7.579, 8.41, 7.767], [7.849, 2.363, 8.206], [7.242, 3.211, 11.363], [9.134, 9.117, 5.694], [9.826, 3.126, 14.208], [1.551, 3.405, 7.517], [6.786, 3.965, 9.944], [1.189, 8.236, 8.919], [4.971, 0.089, 13.076], [9.976, 6.015, 10.258], [4.372, 8.359, 11.733], [7.139, 3.821, 8.286], [3.026, 5.414, 12.186], [9.204, 5.132, 5.323], [1.738, 4.98, 11.429], [6.347, 9.361, 5.661], [3.873, 10.435, 6.063], [2.05, 4.85, 9.721], [3.834, 9.447, 12.79], [7.524, 7.031, 5.58], [6.158, 6.525, 11.721], [10.26, 1.36, 9.015], [2.306, 0.413, 6.205], [1.981, 1.531, 10.329], [7.704, 5.474, 5.918], [7.001, 9.549, 8.761], [0.225, 5.644, 5.711], [2.143, 3.384, 5.975], [7.676, 8.526, 6.141], [5.615, 3.677, 7.756], [6.231, 4.824, 5.511], [2.024, 1.841, 5.472], [4.833, 6.699, 9.638], [8.384, 2.178, 10.829], [0.423, 7.21, 5.255], [0.58, 5.734, 7.305], [1.295, 9.807, 5.54], [1.266, 4.502, 5.146], [0.193, 8.676, 5.98], [5.465, 7.663, 10.81], [7.679, 6.073, 12.003], [8.687, 1.516, 9.351], [8.436, 6.251, 10.582], [4.867, 1.728, 13.177], [3.529, 2.124, 12.322], [2.231, 1.219, 11.906], [9.367, 6.876, 21.019], [4.393, 3.049, 18.397], [7.617, 9.628, 22.793], [5.87, 8.34, 22.413], [4.186, 0.42, 19.196], [2.372, 4.356, 20.829], [8.195, 3.041, 18.488], [4.121, 1.946, 22.852], [7.665, 5.48, 19.185], [5.708, 7.898, 17.308], [9.51, 6.894, 17.863], [9.373, 3.097, 22.417], [0.619, 0.512, 21.318], [5.875, 4.348, 20.832], [0.623, 1.946, 22.846], [7.357, 0.417, 19.221], [1.175, 8.273, 18.414], [9.58, 1.494, 16.264], [9.368, 8.34, 22.411], [9.7, 8.891, 18.832], [4.114, 9.63, 22.787], [7.618, 7.188, 22.84], [5.956, 10.461, 16.949], [3.124, 7.633, 16.372], [6.346, 2.444, 16.958], [7.58, 8.306, 19.002], [7.619, 5.757, 21.313], [7.862, 1.246, 17.523], [3.444, 10.335, 16.722], [3.261, 8.814, 14.184], [5.786, 9.416, 18.787], [0.488, 3.197, 18.346], [2.441, 9.963, 18.593], [4.116, 7.19, 22.839], [4.119, 4.385, 22.785], [2.506, 3.85, 18.607], [0.515, 2.98, 16.219], [0.615, 9.631, 22.784], [4.117, 5.759, 21.313], [7.354, 6.807, 17.593], [9.858, 4.71, 16.525], [7.623, 1.944, 22.854], [4.12, 0.512, 21.325], [0.621, 4.387, 22.78], [4.767, 8.896, 15.876], [5.873, 9.598, 20.834], [2.37, 6.878, 21.015], [5.873, 3.094, 22.42], [2.372, 1.626, 21.031], [0.969, 9.82, 15.781], [5.869, 6.872, 21.023], [3.817, 8.435, 18.87], [2.366, 9.602, 20.829], [9.371, 4.351, 20.83], [2.372, 3.098, 22.415], [5.872, 1.623, 21.038], [4.382, 1.672, 16.763], [8.251, 6.911, 15.713], [9.37, 1.626, 21.033], [7.621, 0.509, 21.326], [0.564, 0.089, 19.193], [8.968, 9.815, 17.263], [6.101, 8.405, 14.55], [2.368, 8.342, 22.408], [2.312, 5.112, 17.122], [6.259, 3.907, 18.513], [0.618, 5.761, 21.307], [7.624, 4.384, 22.788], [9.363, 9.601, 20.832], [9.643, 4.658, 18.674], [2.634, 6.827, 18.254], [0.62, 7.191, 22.835], [8.317, 7.016, 13.102], [0.691, 7.104, 15.114], [8.935, 9.418, 14.468], [0.868, 5.613, 19.24], [1.732, 3.335, 14.609], [4.526, 4.596, 10.739], [1.854, 8.412, 15.386], [7.806, 8.102, 14.437], [2.413, 2.334, 17.03], [10.414, 7.962, 12.986], [9.812, 10.239, 15.723], [7.897, 4.055, 15.002], [2.783, 5.356, 14.699], [6.316, 5.163, 17.052], [9.939, 6.468, 16.141], [3.886, 5.556, 19.202]]}, "structure_after_r2SCAN": {"cell_angstrom": [10.5, 10.5, 28.0], "elements": "O O Si O Si O O O O O Si Si O O O O O O O Si O O Si O O O O O Si O O O O Si O Si O Si O O Si O O O Si O O O Si O Si Si Si Si Si O O O O O O O O O Si Si Si Si O Si O Si O O O Hf O O O O O O O Hf Hf O O O O O Hf Hf O O O O O O Hf Hf O O Hf O Hf O O Hf Hf O Hf Hf O O Hf O Hf O O Hf O O O O O O Hf O Hf O O Hf O O O Hf O Hf Hf O O Hf Hf O O O O O O Na Al Al O Na Al Na Na O Al O", "tags": "1110110010000111110001001100101010111010100110110100000000110000011111112122121211122221112122111121111112211221122212222121222211221112112221121111111111111111", "positions_angstrom": [[1.259, 3.513, 11.786], [10.153, 4.616, 9.325], [1.297, 0.669, 9.225], [2.556, 7.418, 8.616], [0.638, 2.949, 13.214], [5.31, 1.905, 14.602], [2.048, 0.667, 7.789], [3.734, 3.728, 5.855], [1.294, 9.614, 9.732], [0.396, 8.59, 7.571], [4.088, 7.032, 8.266], [5.14, 9.681, 6.736], [4.251, 5.845, 7.178], [0.996, 1.357, 12.866], [2.654, 10.098, 12.25], [7.647, 4.536, 12.302], [0.104, 7.329, 9.643], [0.51, 5.874, 11.546], [7.866, 5.01, 7.466], [4.957, 4.532, 6.54], [5.914, 10.472, 7.938], [8.151, 0.026, 9.31], [1.022, 4.642, 8.429], [4.654, 8.32, 7.476], [6.15, 2.473, 12.058], [6.433, 8.766, 10.043], [7.579, 8.41, 7.767], [7.849, 2.363, 8.206], [7.347, 3.275, 11.314], [9.134, 9.117, 5.694], [9.675, 3.278, 13.599], [1.551, 3.405, 7.517], [6.838, 4.011, 9.908], [1.189, 8.236, 8.919], [5.239, 0.034, 12.708], [10.026, 5.972, 10.253], [4.292, 8.37, 11.421], [7.139, 3.821, 8.286], [3.171, 5.402, 12.031], [9.204, 5.132, 5.323], [1.86, 4.931, 11.328], [6.347, 9.361, 5.661], [3.873, 10.435, 6.063], [2.125, 4.873, 9.625], [4.065, 9.419, 12.62], [7.524, 7.031, 5.58], [6.276, 6.681, 11.768], [10.326, 1.36, 9.062], [2.306, 0.413, 6.205], [2.167, 1.408, 10.357], [7.704, 5.474, 5.918], [7.001, 9.549, 8.761], [0.225, 5.644, 5.711], [2.143, 3.384, 5.975], [7.676, 8.526, 6.141], [5.615, 3.677, 7.756], [6.231, 4.824, 5.511], [2.024, 1.841, 5.472], [4.938, 6.64, 9.568], [8.488, 2.249, 10.781], [0.423, 7.21, 5.255], [0.58, 5.734, 7.305], [1.295, 9.807, 5.54], [1.266, 4.502, 5.146], [0.193, 8.676, 5.98], [5.522, 7.636, 10.73], [7.79, 6.129, 11.93], [8.733, 1.527, 9.336], [8.463, 6.173, 10.456], [5.112, 1.636, 13.036], [3.645, 2.038, 12.436], [2.33, 1.177, 11.975], [10.318, 6.752, 20.736], [5.32, 2.901, 18.212], [8.568, 9.505, 22.51], [6.82, 8.216, 22.13], [5.111, 0.299, 18.889], [3.322, 4.232, 20.547], [9.097, 2.909, 18.193], [5.072, 1.822, 22.569], [8.582, 5.349, 18.913], [6.612, 7.777, 17.018], [10.394, 6.755, 17.557], [10.324, 2.973, 22.134], [1.569, 0.388, 21.036], [6.826, 4.224, 20.55], [1.574, 1.822, 22.563], [8.296, 0.299, 18.926], [2.065, 8.144, 18.165], [10.482, 1.379, 15.938], [10.318, 8.217, 22.129], [10.599, 8.786, 18.532], [5.065, 9.506, 22.504], [8.569, 7.064, 22.557], [6.802, 10.354, 16.72], [3.919, 7.426, 16.139], [7.212, 2.338, 16.658], [8.504, 8.173, 18.73], [8.57, 5.633, 21.03], [8.733, 1.13, 17.221], [4.273, 10.183, 16.47], [3.935, 8.632, 14.019], [6.711, 9.272, 18.51], [1.412, 3.082, 18.276], [3.339, 9.81, 18.339], [5.067, 7.066, 22.556], [5.07, 4.262, 22.502], [3.454, 3.718, 18.425], [1.442, 2.744, 16.225], [1.565, 9.507, 22.501], [5.068, 5.635, 21.03], [8.236, 6.683, 17.327], [10.74, 4.514, 16.35], [8.574, 1.82, 22.571], [5.07, 0.388, 21.042], [1.571, 4.263, 22.498], [5.516, 8.741, 15.659], [6.824, 9.475, 20.552], [3.32, 6.755, 20.732], [6.824, 2.97, 22.137], [3.322, 1.502, 20.748], [1.781, 9.616, 15.568], [6.819, 6.748, 20.74], [4.729, 8.29, 18.573], [3.317, 9.478, 20.546], [10.322, 4.227, 20.547], [3.323, 2.974, 22.132], [6.823, 1.499, 20.755], [5.282, 1.483, 16.65], [9.057, 6.819, 15.438], [10.32, 1.503, 20.75], [8.571, 0.385, 21.043], [1.475, -0.019, 18.895], [9.833, 9.719, 16.972], [6.87, 8.515, 14.32], [3.319, 8.218, 22.126], [3.208, 4.903, 16.887], [7.178, 3.778, 18.267], [1.569, 5.637, 21.025], [8.574, 4.261, 22.505], [10.314, 9.478, 20.55], [10.548, 4.574, 18.426], [3.504, 6.662, 18.014], [1.57, 7.067, 22.552], [8.708, 7.023, 12.846], [1.471, 6.886, 14.833], [9.752, 9.304, 14.192], [1.804, 5.531, 18.964], [1.767, 3.337, 14.372], [4.6, 4.444, 10.596], [2.608, 8.175, 15.186], [8.535, 8.077, 14.235], [3.292, 2.149, 16.862], [11.051, 7.976, 12.725], [10.664, 10.112, 15.42], [8.007, 3.895, 14.839], [3.162, 5.188, 14.389], [7.186, 5.038, 16.806], [10.718, 6.236, 15.833], [4.814, 5.414, 18.926]]}, "run_times": ["melt and quench of 2 cells with the learned potential PET-MAD, 64 runs (160 atoms): 2,497 to 6,176 s each on 4 vCPUs (AMD EPYC, Intel Xeon).", "r²SCAN relaxation, 125 runs (160 atoms): 102 to 936 s each on 16 vCPUs (AMD EPYC, Intel Xeon).", "HSE06 single point, 4 runs (160 atoms): 386 to 855 s each on 16 vCPUs (AMD EPYC, Intel Xeon)."]}